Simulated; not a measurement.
{"formula": "Ir(SH)S", "space_group": "R3m", "property": "spin–orbit splittings at the band edges", "method": {"name": "r²SCAN with spin–orbit coupling", "program": "dft", "known_error": "In our tests on 11 semiconductors with no atom heavier than tellurium, r²SCAN's split-off energies were typically 5% under the measured ones (in Carrier and Wei, arXiv:cond-mat/0403409), while its gaps are usually too narrow, and its spin splittings have had only one test against measurement (Sakano et al., arXiv:1205.3005)."}, "notes": ["The bands, and so the gap, were made self-consistent with spin–orbit coupling, with no atom moved.", "Coordinates of k are in the reciprocal axes of the conventional cell.", "The remaining notes are on the crystal's structure and ground state.", "The gap in r²SCAN+rVV10 is typically 20 to 30% too narrow, by our tests."], "values": {"r²SCAN_gap_without_the_coupling_eV": 1.6, "r²SCAN_gap_with_the_coupling_eV": 1.59, "valence_top_at": "near k = (0, 0.19, 1.21)", "conduction_bottom_at": "near k = (0, 0.26, 0.9)", "valence_spin_splitting_meV": 45, "conduction_spin_splitting_meV": 27}, "structure": {"cell": {"a": 3.609, "c": 17.373}, "sites": [["Ir", "3a", 0, 0, 0], ["H", "3a", 0, 0, 0.4747], ["S", "3a", 0, 0, 0.3941], ["S", "3a", 0, 0, 0.5976]], "relaxed_in": "r²SCAN+rVV10", "starting_structure": "a calculated one from the Alexandria database"}, "ground_state": {"method": "r²SCAN+rVV10", "program": "dft", "energy_above_hull_meV_per_atom": 52, "magnetic_order": "none"}, "notes_on_the_results": {"notes": ["Without the coupling, neither edge is a threefold level that lies clear of the other bands, so no split-off energy is given.", "Spins at the valence edge: the band's two branches lie 45 meV apart. The edge is a valley away from the k-points at which time reversal makes them meet, so it has no linear coefficient.", "Spins at the conduction edge: the band's two branches lie 27 meV apart. The edge is a valley away from the k-points at which time reversal makes them meet, so it has no linear coefficient."]}, "run_times": {"this_property": ["r²SCAN single point, 2 runs (4 atoms): 5 s (196 k-points) and 5 s (700 k-points) on 4 vCPUs.", "r²SCAN single point with band energies, 2 runs (4 atoms, 196 k-points): 5 s (bands at 23 k-points) and 6 s (bands at 100 k-points) on 4 vCPUs (AMD EPYC).", "r²SCAN+SOC single point with band energies (4 atoms, 196 k-points, with a search for the band edges over many further k-points): 12 s on 4 vCPUs (AMD EPYC).", "Together these used 2.2 vCPU-minutes."]}}